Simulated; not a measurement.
{"formula": "Ag2SnTeS2", "space_group": "Imm2", "property": "vacancy", "of": {"defect": "Te vacancy", "charge": 0}, "method": {"name": "r²SCAN+rVV10 supercell, relaxed in a fixed cell", "program": "dft", "known_error": "In 25 pure metals the vacancy's energy was 0.3 eV from the measured one on average and up to 1.1 eV off, and five vacancies other than O's in compounds with a gap were 0.2 to 1.1 eV too low; no alloy or metallic compound was checked, and of magnetic compounds only two oxides, whose O vacancies were 0.3 and 0.9 eV too high."}, "notes": ["It is in a supercell of 72 atoms that repeats every 12.1 Å.", "In the compound the chemical potential of Te is at most its element's, and wherever it is lower, the vacancy costs less by as much.", "Only the neutral defect was calculated, though in a crystal with a gap a charged one may cost less.", "The values leave out spin–orbit coupling.", "The remaining notes are on the crystal's structure and ground state.", "r²SCAN+rVV10 puts Cu's and Ag's filled d levels too high, so such a compound's gap is typically 0.6 to 1.1 eV too narrow, and can close."], "values": {"formation_energy_with_its_atom_put_in_its_element_eV": 1.62, "the_same_with_no_atom_moved_eV": 2.5, "element_as": "trigonal Te (space group P3_121)", "change_of_net_moment_muB": 0.0}, "structure": {"cell": {"a": 4.295, "b": 12.346, "c": 6.053}, "sites": [["Ag", "4d", 0, 0.3155, 0], ["Sn", "2a", 0, 0, 0.0825], ["Te", "2b", 0, 0.5, 0.284], ["S", "4d", 0, 0.1661, 0.286]], "relaxed_in": "r²SCAN+rVV10", "starting_structure": "a calculated one, made by putting other elements into a structure from the Materials Project or the Crystallography Open Database and relaxing it with the learned potential PET-OMat"}, "ground_state": {"method": "r²SCAN+rVV10", "program": "dft", "energy_above_hull_meV_per_atom": 67, "magnetic_order": "none"}, "notes_on_the_results": {"notes": ["Relaxing moves the nearest atoms: 2 Sn by 0.44 Å inwards; 2 Ag by 0.41 Å outwards. The only distance that shortens by 0.4 Å or more, to under 3.6 Å, is Sn–Sn, from 4.30 to 3.40 Å.", "The crystal's gap in r²SCAN+rVV10 is 0.34 eV, and the vacancy leaves 2.0 empty states in it, about 0.1 eV above the valence band (from −0.3 to 0.4 eV in this cell). Its filled levels lie in the valence band or near it, so any electrons that it frees lie that low, which doesn't rule out a deep donor.", "A learned potential (PET-OMat) gave DFT its first guess, and found no other low minimum by pushing the atoms around this vacancy. From the undistorted crystal, DFT reached the same energy."]}, "run_times": {"this_property": ["The learned potential PET-OMat, relaxations of a supercell with a vacancy (71 atoms, 1 defect position): 38 s on 16 vCPUs (AMD EPYC).", "r²SCAN+rVV10 relaxation in a fixed cell, 5 runs (8 k-points): from 48 s (72 atoms, 5 steps) to 2.1 min (71 atoms, spin-polarised, 2 steps) on 16 vCPUs (Intel Xeon), summing to 7.4 min.", "r²SCAN+rVV10 single point, 6 runs (71 atoms, spin-polarised): from 79 s (8 k-points) to 3.0 min (3×3×3 k-mesh) on 16 vCPUs (Intel Xeon), summing to 12 min.", "r²SCAN+rVV10 single point, 2 runs (6 atoms): 7 s (96 k-points) and 14 s (324 k-points) on 4 vCPUs (Intel Xeon).", "Together these used 5.3 vCPU-hours.", "Its runs, timed or not, include those on the perfect crystal, but not any shared ones behind its element's energy."]}}